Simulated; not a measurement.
{"formula": "Fe3Si", "space_group": "Fm-3m", "property": "surface energy and work function", "of": {"face": "(1 1 1)", "termination": "half a plane of Fe, with Fe at 0.81 Å and Si at 1.62 Å beneath it as cut"}, "method": {"name": "r²SCAN on a slab", "program": "dft", "known_error": "In our r²SCAN tests on four faces of Fe and Ni, work functions were 0.25 to 1.0 eV too low, and Fe's mean surface energy matched measurement; other magnets' are untested."}, "notes": ["The slab was started in the crystal's magnetic order, and no other was tried at the face.", "The surface stress is rough: in our test on one face of a metal, it went from 0.8 to 1.9 N/m with the mesh and the thickness.", "The moments are sizes, for each element's outermost atoms, however deep those lie. Each is within a sphere whose radius is about 0.4 of its atom's shortest bond, so a change in that bond at the face changes the value by that alone.", "The cut leaves half of one plane on each side, and a face that ends in a whole plane can have very different values.", "The cut breaks 51.2 Fe–Fe (2.43 to 2.81 Å) and 36.5 Fe–Si (2.43 to 2.81 Å) bonds per nm², for the two new faces together.", "The slab is bare and stoichiometric. A learned potential (PET-OMat) chose its cut and starting positions, from which r²SCAN relaxed it. A reconstruction may have been missed, and no other thickness was tried.", "The remaining notes are on the crystal's structure and ground state.", "A real form can lie above another if it is made at high pressure or temperature. DFT can also misrank two forms, as r²SCAN puts rutile above anatase, and hcp Co above bcc.", "r²SCAN puts the magnetic metals Cr, Fe and Co too low in energy beside many of their compounds, so one that has been made can seem unstable, most of all where that element is among its competing phases.", "r²SCAN can give a metal moments that are too large, or that the real one lacks, and can choose the wrong order."], "values": {"surface_energy_J_per_m2": 2.41, "work_function_eV": 3.99, "tensile_surface_stress_averaged_over_directions_N_per_m": 0.8, "outer_atoms_move_out_from_slab_middle_A": {"Fe": -0.18}, "moment_within_spheres_of_topmost_atoms_μB": {"Fe": 2.85}, "their_moment_within_spheres_in_the_crystal_μB": {"Fe": 2.65}}, "structure": {"cell": {"a": 5.621}, "sites": [["Fe", "4a", 0, 0, 0], ["Fe", "8c", 0.25, 0.25, 0.25], ["Si", "4b", 0.5, 0.5, 0.5]], "relaxed_in": "r²SCAN", "starting_structure": "a measured one from the Crystallography Open Database", "slab": {"atoms": 32, "thickness_A": 13.0, "surface_cell": {"a": 3.97, "b": 6.88, "gamma": 90.0}}}, "ground_state": {"method": "r²SCAN", "program": "dft", "energy_above_hull_meV_per_atom": 15, "magnetic_order": "ferromagnetic"}, "notes_on_the_results": {"notes": ["Another cut of this face gives 2.38 J/m², as the mean of its two sides.", "Another cut of this face gives 2.37 J/m², as the mean of its two sides.", "The remaining notes are on the crystal's structure and ground state.", "The crystal lies 15 meV per atom above another structure of this formula, one from our own calculations in space group Pm-3n."]}, "run_times": {"this_property": ["The learned potential PET-OMat, first guess at the structure, which DFT may not use (4 atoms): 8 s on 4 vCPUs (AMD EPYC).", "The learned potential PET-OMat, screening and relaxations of candidate slabs, 3 runs (at most 96 atoms): from 29 s (1 face) to 64 s (7 faces) on 16 vCPUs (AMD EPYC), summing to 2.0 min.", "r²SCAN relaxation in a fixed cell, 5 runs (spin-polarised, cell with vacuum): from 68 s (16 atoms, 100 k-points, 4 steps) to 14 min (32 atoms, 60 k-points, 6 steps) on 16 vCPUs, summing to 30 min.", "r²SCAN single point, 6 runs (spin-polarised): from 62 s (16 atoms, 196 k-points, cell with vacuum) to 7.1 min (32 atoms, 112 k-points, cell with vacuum) on 16 vCPUs, summing to 19 min.", "r²SCAN single point, 3 runs (4 atoms, spin-polarised): from 2.1 min (3,920 k-points) to 4.8 min (4,620 k-points) on 4 vCPUs (AMD EPYC), summing to 9.6 min.", "Together these used 14 vCPU-hours.", "These runs were for 5 cuts of its faces together."]}}